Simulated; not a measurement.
{"formula": "Ge7F16", "space_group": "Cc", "property": "electronic permittivity and Born charges", "method": {"name": "HSE06 perturbation theory, with the ions held, on the structure from r²SCAN+rVV10", "program": "dft", "known_error": "In our tests of HSE06 on 19 crystals without moments, the electronic permittivity was typically 2% from the measured one, and at worst 35% too low."}, "notes": ["The indices and the reflectance, at normal incidence, hold well below the gap and above the vibrations, and the polarisability is by Clausius and Mossotti's relation. A single permittivity is a mean over directions, and the single index and the reflectance follow from the mean electronic permittivity. The principal indices are listed lowest first, and the birefringence is their spread.", "Tensors have x along a and y in the plane of a and b, and a Born tensor is that of the atom at its site's listed position, with a row for each direction of the field. An element's sites are numbered in the structure's order.", "The structure's stability wasn't tested in HSE06.", "The remaining notes are on the crystal's structure and ground state.", "The gap of a halide in r²SCAN+rVV10 is typically 25 to 35% too narrow, by our tests."], "values": {"electronic_permittivity": 2.76, "refractive_index": 1.66, "principal_refractive_indices": [1.632, 1.668, 1.682], "birefringence": 0.049, "reflectance_below_the_gap": 0.062, "electronic_polarisability_Å3_per_formula_unit": 29.1, "electronic_permittivity_tensor": [[2.78, 0, -0.01], [0, 2.66, 0], [-0.01, 0, 2.83]], "born_charges_e": [{"site": "Ge1", "mean": 2.78, "tensor": [[2.84, 0.16, 0.35], [0.06, 2.63, 0.11], [0.16, 0.03, 2.87]]}, {"site": "Ge2", "mean": 2.96, "tensor": [[3.05, -0.01, 0.12], [-0.13, 2.83, 0.07], [0.08, -0.04, 2.99]]}, {"site": "Ge3", "mean": 2.67, "tensor": [[2.83, 0, -0.17], [-0.06, 2.62, -0.22], [0.02, -0.03, 2.56]]}, {"site": "Ge4", "mean": 4.06, "tensor": [[4.13, 0.1, -0.13], [0.02, 3.93, 0], [-0.02, -0.14, 4.13]]}, {"site": "Ge5", "mean": 2.84, "tensor": [[2.82, -0.11, -0.31], [-0.08, 2.68, 0.24], [-0.22, 0.15, 3.02]]}, {"site": "Ge6", "mean": 3.11, "tensor": [[3.18, -0.05, -0.11], [0.02, 2.88, 0.04], [-0.09, 0.2, 3.27]]}, {"site": "Ge7", "mean": 2.96, "tensor": [[3.07, -0.2, 0.3], [-0.12, 2.81, -0.1], [0.21, -0.03, 3.01]]}, {"site": "F1", "mean": -1.44, "tensor": [[-1.64, -0.69, 0.87], [-0.53, -1.25, 0.34], [1.05, 0.44, -1.42]]}, {"site": "F2", "mean": -1.44, "tensor": [[-1.04, 0.65, -0.29], [0.64, -2.48, 0.7], [-0.32, 0.67, -0.82]]}, {"site": "F3", "mean": -1.23, "tensor": [[-1.16, 0.41, -0.46], [0.63, -1.38, 0.43], [-0.64, 0.35, -1.16]]}, {"site": "F4", "mean": -1.18, "tensor": [[-1.32, 0.34, -0.27], [0.28, -1.0, 0.08], [-0.16, 0.01, -1.23]]}, {"site": "F5", "mean": -1.2, "tensor": [[-1.26, -0.34, 0.18], [-0.27, -1.18, 0.07], [0.14, 0.15, -1.16]]}, {"site": "F6", "mean": -1.24, "tensor": [[-1.3, 0.04, -0.02], [0, -0.98, -0.19], [-0.1, -0.19, -1.43]]}, {"site": "F7", "mean": -1.3, "tensor": [[-0.98, 0.09, 0.49], [0.09, -0.91, -0.41], [0.32, -0.41, -2.01]]}, {"site": "F8", "mean": -1.3, "tensor": [[-1.34, 0.64, 0.65], [0.51, -1.24, -0.39], [0.62, -0.51, -1.34]]}, {"site": "F9", "mean": -1.21, "tensor": [[-1.49, 0.37, 0.01], [0.38, -1.17, -0.02], [-0.05, 0.09, -0.96]]}, {"site": "F10", "mean": -1.28, "tensor": [[-1.24, 0.34, -0.79], [0.54, -1.13, 0.56], [-0.9, 0.37, -1.46]]}, {"site": "F11", "mean": -1.43, "tensor": [[-0.97, -0.71, -0.31], [-0.75, -2.44, -0.82], [-0.26, -0.8, -0.87]]}, {"site": "F12", "mean": -1.46, "tensor": [[-1.53, 0.77, 0.7], [0.63, -1.57, -0.36], [0.8, -0.42, -1.27]]}, {"site": "F13", "mean": -1.43, "tensor": [[-1.73, -0.23, -1.31], [-0.19, -0.74, -0.12], [-1.39, -0.18, -1.82]]}, {"site": "F14", "mean": -1.36, "tensor": [[-1.48, -0.63, 0.82], [-0.36, -1.2, 0.23], [1.0, 0.61, -1.42]]}, {"site": "F15", "mean": -1.43, "tensor": [[-1.74, -0.52, 1.03], [-0.24, -1.03, 0.17], [1.24, 0.5, -1.5]]}, {"site": "F16", "mean": -1.45, "tensor": [[-1.72, -0.09, -1.32], [-0.11, -0.66, -0.01], [-1.51, -0.03, -1.97]]}]}, "structure": {"cell": {"a": 17.753, "b": 7.405, "c": 10.041, "beta": 89.93}, "sites": [["Ge", "4a", 0, 0.0583, 0], ["Ge", "4a", 0.0712, 0.4144, 0.6649], ["Ge", "4a", 0.1373, 0.1462, 0.2889], ["Ge", "4a", 0.2181, 0.3239, 0.95], ["Ge", "4a", 0.282, 0.1679, 0.5973], ["Ge", "4a", 0.3529, 0.3911, 0.2349], ["Ge", "4a", 0.4257, 0.0692, 0.8897], ["F", "4a", 0.0624, 0.1428, 0.4365], ["F", "4a", 0.069, 0.3287, 0.2165], ["F", "4a", 0.0784, 0.0234, 0.7126], ["F", "4a", 0.138, 0.4568, 0.9039], ["F", "4a", 0.1598, 0.143, 0.0077], ["F", "4a", 0.2186, 0.4269, 0.1117], ["F", "4a", 0.2189, 0.2257, 0.7831], ["F", "4a", 0.2802, 0.4941, 0.3898], ["F", "4a", 0.3004, 0.1954, 0.9901], ["F", "4a", 0.338, 0.023, 0.7026], ["F", "4a", 0.3481, 0.3659, 0.6574], ["F", "4a", 0.3734, 0.136, 0.4486], ["F", "4a", 0.4312, 0.4956, 0.3457], ["F", "4a", 0.4464, 0.3779, 0.0875], ["F", "4a", 0.4896, 0.1147, 0.292], ["F", "4a", 0.4931, 0.0079, 0.0452]], "relaxed_in": "r²SCAN+rVV10", "starting_structure": "a calculated one from the Materials Project"}, "ground_state": {"method": "r²SCAN+rVV10", "program": "dft", "energy_above_hull_meV_per_atom": 9, "magnetic_order": "none"}, "notes_on_the_results": {"notes": ["Light that passes straight through the layers has indices of 1.632 and 1.681, which differ by 0.049."]}, "run_times": {"this_property": ["HSE06 single point (46 atoms, 6 k-points): 69 s on 16 vCPUs (Intel Xeon).", "HSE06 DFPT permittivity and Born charges with their ground state (46 atoms, 6 k-points, further k-points of its own for the field's response): 3.7 min on 32 vCPUs (Intel Xeon).", "Together these used 2.3 vCPU-hours."]}}